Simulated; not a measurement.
{"formula": "C14H6AgN7O3", "space_group": "Cm", "property": "spin–orbit splittings at the band edges", "method": {"name": "r²SCAN with spin–orbit coupling", "program": "dft", "known_error": "In our tests on 11 semiconductors with no atom heavier than tellurium, r²SCAN's split-off energies were typically 5% under the measured ones (in Carrier and Wei, arXiv:cond-mat/0403409), while its gaps are usually too narrow, and its spin splittings have had only one test against measurement (Sakano et al., arXiv:1205.3005)."}, "notes": ["The bands, and so the gap, were made self-consistent with spin–orbit coupling, with no atom moved.", "Coordinates of k are in the reciprocal axes of the conventional cell.", "The remaining notes are on the crystal's structure and ground state.", "r²SCAN+rVV10 puts Cu's and Ag's filled d levels too high, so such a compound's gap is typically 0.6 to 1.1 eV too narrow, and can close."], "structure": {"cell": {"a": 7.266, "b": 24.226, "c": 5.238, "beta": 127.97}, "sites": [["Ag", "2a", 0.0185, 0, -0.0064], ["C", "4b", 0.0738, 0.1332, 0.6263], ["C", "4b", 0.1106, 0.0889, 0.4927], ["C", "4b", 0.2311, 0.1426, 0.9651], ["C", "4b", 0.2347, 0.3433, 0.0882], ["C", "4b", 0.2828, 0.3892, 0.9803], ["C", "4b", 0.3379, 0.2865, 0.5468], ["C", "4b", 0.3812, 0.3319, 0.4183], ["O", "2a", 0.3621, 0, 0.0304], ["O", "2a", 0.5057, 0, 0.5379], ["O", "2a", 0.7374, 0, 0.4057], ["N", "2a", 0.5358, 0, 0.3277], ["N", "4b", 0.3043, 0.2507, 0.659], ["N", "4b", 0.3605, 0.1495, 0.2419], ["N", "4b", 0.4667, 0.4221, 0.1768], ["H", "4b", 0.0866, 0.3172, 0.919], ["H", "4b", 0.1692, 0.3998, 0.7254], ["H", "4b", 0.2589, 0.0616, 0.6458]], "relaxed_in": "r²SCAN+rVV10", "starting_structure": "a measured one from the Crystallography Open Database"}, "values": {"r²SCAN_gap_without_the_coupling_eV": 1.58, "r²SCAN_gap_with_the_coupling_eV": 1.56, "valence_top_at": "near k = (0.19, 0.03, −0.19)", "conduction_bottom_at": "near k = (0.33, 0.08, 0.1)", "valence_spin_splitting_meV": 12, "conduction_spin_splitting_meV": 2}, "ground_state": {"method": "r²SCAN+rVV10", "program": "dft", "energy_above_hull_meV_per_atom": 475, "magnetic_order": "none"}, "notes_on_the_results": {"notes": ["Without the coupling, neither edge is a threefold level that lies clear of the other bands, so no split-off energy is given.", "Spins at the valence edge: the band's two branches lie 12 meV apart, with their spins along [0 1 0]. The edge is a valley away from the k-points at which time reversal makes them meet, so it has no linear coefficient. Of such points the band comes nearest to the edge at Γ, 4.6 meV lower, near which its branches part by 2αk, with α of 0.09 eV Å roughly along [2 0 1] and next to nothing across it.", "Spins at the conduction edge: the band's two branches lie 1.8 meV apart. The edge lies 0.186 Å⁻¹ from the zone-boundary point k = (0.5, 0.5, 0), where time reversal makes them meet, and 7.4 meV lower than the band there. That is more than the splitting, so the edge has been moved by something else, and no linear coefficient describes it. Close to that point the band's branches part by 2αk, with α of 0.07 eV Å roughly along [2 0 1] and next to nothing across it, which doesn't count as the edge's.", "The remaining notes are on the crystal's structure and ground state.", "Its volume ends 5% smaller than in the measured structure from which it began. The calculation leaves out thermal and zero-point expansion."]}, "run_times": {"this_property": ["r²SCAN single point (31 atoms, 30 k-points): 28 s on 4 vCPUs (AMD EPYC).", "r²SCAN single point (31 atoms, 112 k-points): 20 s on 16 vCPUs (AMD EPYC).", "r²SCAN single point with band energies, 3 runs (31 atoms, 30 k-points): from 11 s (bands at 17 k-points) to 21 s (bands at 93 k-points) on 16 vCPUs (AMD EPYC), summing to 52 s.", "r²SCAN+SOC single point with band energies (31 atoms, 30 k-points, with a search for the band edges over many further k-points): 78 s on 16 vCPUs (AMD EPYC).", "Together these used 42 vCPU-minutes."]}}